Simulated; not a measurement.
{"series": "β-Hydride elimination from nPr in Ge(nPr)Z3, in the gas", "what_changes": "the ligand Z, which stays", "about": "These values are gathered from the members' own records, and the series may have further members that aren't given here. A pair of members is compared in the methods that have both. The methods disagree on it if two put it in opposite orders, each by more than any stated margin, and it's otherwise too close to tell if one is within that margin. Signs are counted likewise. A percentage is null where the mean size is within the margin. Agreement between methods doesn't show that they're right.", "quantities": [{"quantity": "the reaction's enthalpy at 298 K, in kJ/mol", "methods_and_checks": ["Single points, in Gaussian bases, on PBE0-D3(BJ) structures, with shared vibrational and spin–orbit terms. CCSD(T) is in a triple-zeta basis, with MP2's correction to quadruple zeta. A member may never have been made. The check that follows covers only the members that are marked as within it. On 16 measured enthalpies of reductive elimination (of H2, CH4, SiH4 or a halogen, mostly from groups 13 and 14), ωB97M-V is off by a mean of 11 kJ/mol (3.7%), and passes the marks that were set beforehand."], "members": [{"member": "GeH3(nPr) (Z = H)", "ωB97M-V": 98.7, "PBE0-D3(BJ)": 110.0, "r²SCAN-D4": 100.4, "ωB97M(2)": 101.4, "CCSD(T)": 98.6}, {"member": "GeMe3(nPr) (Z = Me)", "ωB97M-V": 105.1, "PBE0-D3(BJ)": 115.0, "r²SCAN-D4": 105.7, "ωB97M(2)": 107.4, "CCSD(T)": 105.2}, {"member": "Ge(nPr)4 (Z = nPr, propyl)", "ωB97M-V": 107.4, "PBE0-D3(BJ)": 116.7, "r²SCAN-D4": 106.9, "ωB97M(2)": 109.4, "CCSD(T)": 107.2}, {"member": "Ge(nPr)Cl3 (Z = Cl)", "ωB97M-V": 131.8, "PBE0-D3(BJ)": 143.0, "r²SCAN-D4": 134.5, "ωB97M(2)": 135.1, "CCSD(T)": 132.0}], "agreement": {"margin": 4.0, "all methods": {"on_each_member's_sign": {"agree": 4, "disagree": 0}, "on_each_pair's_order": {"agree": 5, "disagree": 0, "too_close_to_tell": 1}}, "PBE0-D3(BJ) against ωB97M-V": {"on_each_member's_sign": {"agree": 4, "disagree": 0}, "on_each_pair's_order": {"agree": 5, "disagree": 0, "too_close_to_tell": 1}, "mean_difference": 10.4, "mean_absolute_difference_as_percent_of_the_mean_size": 9.4, "mean_absolute_difference_in_changes_between_members_as_percent_of_their_mean_size": 7.2}, "r²SCAN-D4 against ωB97M-V": {"on_each_member's_sign": {"agree": 4, "disagree": 0}, "on_each_pair's_order": {"agree": 5, "disagree": 0, "too_close_to_tell": 1}, "mean_difference": 1.12, "mean_absolute_difference_as_percent_of_the_mean_size": 1.2, "mean_absolute_difference_in_changes_between_members_as_percent_of_their_mean_size": 10.5}, "ωB97M(2) against ωB97M-V": {"on_each_member's_sign": {"agree": 4, "disagree": 0}, "on_each_pair's_order": {"agree": 5, "disagree": 0, "too_close_to_tell": 1}, "mean_difference": 2.57, "mean_absolute_difference_as_percent_of_the_mean_size": 2.3, "mean_absolute_difference_in_changes_between_members_as_percent_of_their_mean_size": 4.2}, "CCSD(T) against ωB97M-V": {"on_each_member's_sign": {"agree": 4, "disagree": 0}, "on_each_pair's_order": {"agree": 5, "disagree": 0, "too_close_to_tell": 1}, "mean_difference": 0.0, "mean_absolute_difference_as_percent_of_the_mean_size": 0.1, "mean_absolute_difference_in_changes_between_members_as_percent_of_their_mean_size": 1.4}}}, {"quantity": "the saddle point's enthalpy over the separate reactants at 298 K, in kJ/mol", "methods_and_checks": ["Single points, in Gaussian bases, on PBE0-D3(BJ) structures, with shared vibrational and spin–orbit terms. CCSD(T) is in a triple-zeta basis, with MP2's correction to quadruple zeta. A member may never have been made. The check that follows covers only the members that are marked as within it. A check on 9 measured activation energies (of β-hydride elimination from alkyls of B, Al and Ga, and of the decay of SiH4, Si2H6 and GeH4) missed its marks, as only 5 gave a saddle in PBE0. With ωB97M-V added for such saddles, 9 of the same cases give one, and ωB97M-V is off by a mean of 10 kJ/mol (6.3%), and most on Si2H6, whose saddle lies under its products. Its changes between like molecules are 83% off, and too few are clear for a verdict."], "members": [{"member": "GeH3(nPr) (Z = H)", "note": "PBE0-D3(BJ) gave no saddle here that could be followed down to both sides, so for this barrier the structures and vibrations of the saddle and the reactants are ωB97M-V's.", "ωB97M-V": 335.9, "PBE0-D3(BJ)": 320.8, "r²SCAN-D4": 309.7, "ωB97M(2)": 341.7, "CCSD(T)": 333.9}, {"member": "GeMe3(nPr) (Z = Me)", "ωB97M-V": 375.2, "PBE0-D3(BJ)": 365.1, "r²SCAN-D4": 353.4, "ωB97M(2)": 381.6, "CCSD(T)": 380.2}, {"member": "Ge(nPr)4 (Z = nPr, propyl)", "ωB97M-V": 356.2, "PBE0-D3(BJ)": 347.2, "r²SCAN-D4": 338.3, "ωB97M(2)": 362.4, "CCSD(T)": 363.8}, {"member": "Ge(nPr)Cl3 (Z = Cl)", "ωB97M-V": 328.0, "PBE0-D3(BJ)": 320.2, "r²SCAN-D4": 309.1, "ωB97M(2)": 336.3, "CCSD(T)": 337.3}], "agreement": {"margin": 4.0, "all methods": {"on_each_member's_sign": {"agree": 4, "disagree": 0}, "on_each_pair's_order": {"agree": 5, "disagree": 0, "too_close_to_tell": 1}}, "PBE0-D3(BJ) against ωB97M-V": {"on_each_member's_sign": {"agree": 4, "disagree": 0}, "on_each_pair's_order": {"agree": 5, "disagree": 0, "too_close_to_tell": 1}, "mean_difference": -10.5, "mean_absolute_difference_as_percent_of_the_mean_size": 3.0, "mean_absolute_difference_in_changes_between_members_as_percent_of_their_mean_size": 14.2}, "r²SCAN-D4 against ωB97M-V": {"on_each_member's_sign": {"agree": 4, "disagree": 0}, "on_each_pair's_order": {"agree": 5, "disagree": 0, "too_close_to_tell": 1}, "mean_difference": -21.2, "mean_absolute_difference_as_percent_of_the_mean_size": 6.1, "mean_absolute_difference_in_changes_between_members_as_percent_of_their_mean_size": 17.2}, "ωB97M(2) against ωB97M-V": {"on_each_member's_sign": {"agree": 4, "disagree": 0}, "on_each_pair's_order": {"agree": 6, "disagree": 0}, "mean_difference": 6.68, "mean_absolute_difference_as_percent_of_the_mean_size": 1.9, "mean_absolute_difference_in_changes_between_members_as_percent_of_their_mean_size": 4.8}, "CCSD(T) against ωB97M-V": {"on_each_member's_sign": {"agree": 4, "disagree": 0}, "on_each_pair's_order": {"agree": 5, "disagree": 0, "too_close_to_tell": 1}, "mean_difference": 4.98, "mean_absolute_difference_as_percent_of_the_mean_size": 1.7, "mean_absolute_difference_in_changes_between_members_as_percent_of_their_mean_size": 22.5}}}]}